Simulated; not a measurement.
{"material": "monolayer antimonene on VTe₂", "family": "contacts to monolayer semiconductors", "design": {"channel": "antimonene", "contact": "VTe2", "face": null}, "system": "monolayer antimonene on VTe₂", "channel": "antimonene", "contact": "VTe₂", "contact_structure": "1T", "contact_face": "(0001)", "method": "One unstrained sheet on a slab of the contact, relaxed in r²SCAN+rVV10 by our DFT code, with 0.1 eV of Gaussian smearing, from a structure that the learned potential PET-MAD had chosen and relaxed. The free sheet's HSE06 band edges, with spin–orbit shifts from r²SCAN in VASP, are placed by the electrostatic potential at the sheet's innermost atoms. The values are the cells' weighted mean.", "check_against_measurements": {"summary": "Against published spectra of 18 monolayers on clean conductors (such as those of Bruix et al.), hole barriers were 0.20 eV off (root mean square, and 0.64 at worst), and the change from one channel to another 0.13 eV off, while three monolayer transistors' electron barriers (Xing et al. and Liu et al.) were 0.16 to 0.63 eV under the calculated ones. The change from one contact to another is much less sure: in those spectra it was 0.23 eV off, no better than predicting no change (0.20), and in devices, mostly of thicker flakes that were calculated as one sheet, it was 0.34 eV off against 0.42, a gain that rests on one laboratory's series, with only 5 of 14 large calculated changes measured at half their size or more. One more measured contact gave no result, as its relaxation didn't settle. A later comparison, with one spectrum each of MoSSe, WSSe, PtTe₂, phosphorene, arsenene and PbI₂ (such as that of Sakano et al.), was worse: their hole barriers were 0.38 eV off (0.73 for phosphorene), and a change of channel 0.41 eV, against 0.73 for predicting none. Beyond those, only the dichalcogenides of Mo and W, PtSe₂, InSe and GaSe were compared. The other properties, the metallic compounds and most of the other contacts weren't.", "properties": {"electron barrier": {"bar": "missed, with an error of 0.23 eV in a change of contact in spectra, against 0.20 for predicting no change, though it met the bar in devices and, over all the spectra, for a change of channel", "least_change_taken_as_resolved": "0.45 eV"}, "hole barrier": {"bar": "missed, with an error of 0.23 eV in a change of contact in spectra, against 0.20 for predicting no change, though it met the bar in devices and, over all the spectra, for a change of channel", "least_change_taken_as_resolved": "0.45 eV"}}, "failed": {"a barrier's change between two contacts, against spectra": "an error in a change of 0.23 eV, against a bar of 0.40 and 0.20 for predicting no change, though it beat that against devices"}}, "limits": "This is an ideal, clean and static contact to an undoped sheet, unlike a metal that is evaporated straight onto one. The free sheet's edges are moved rigidly, which leaves out the contact's screening of the gap and the mixing of their states. Barriers read from transistors can be far lower. Only pure Fe, Co and Ni have spin, and no charge density wave is looked for, though a contact's free top layer can relax into one. The sheet can shift one thin slab's work function by up to about 0.3 eV.", "definitions": "The electron barrier is the sheet's conduction edge less the Fermi level, and the hole barrier the Fermi level less its valence edge. The spacing is between the two facing planes of atoms. The work of separation parts the two without letting either relax.", "free_sheet": {"structure": "buckled honeycomb", "lattice_A": [4.071, 4.071], "ionisation_energy_eV": 4.9, "electron_affinity_eV": 3.431}, "values": {"electron_barrier_eV": 1.238, "hole_barrier_eV": 0.231, "work_function_of_slab_underside_eV": 4.825, "vacuum_level_change_on_adding_sheet_eV": -0.144, "rigid_work_of_separation_J_per_m2": 0.234, "spacing_between_outer_planes_A": 3.713}, "cells": [{"contact_thickness": "2 layers", "contact_strains": [0.0004, 0.0004], "area_A2": 100.45, "weight": 1, "values": {"electron_barrier_eV": 1.238, "hole_barrier_eV": 0.231, "work_function_of_slab_underside_eV": 4.825, "vacuum_level_change_on_adding_sheet_eV": -0.144, "rigid_work_of_separation_J_per_m2": 0.234, "spacing_between_outer_planes_A": 3.713}, "largest_force_eV_per_A": 0.029, "structure_from_learned_potential": {"cell_A": [[-2.035, 10.576, 0.0], [-8.141, -7.051, 0.0], [0.0, 0.0, 29.614]], "symbols": ["Sb", "Sb", "Sb", "Sb", "Sb", "Sb", "Sb", "Sb", "Sb", "Sb", "Sb", "Sb", "Sb", "Sb", "Te", "Te", "Te", "Te", "Te", "Te", "Te", "Te", "Te", "V", "V", "V", "V", "V", "V", "V", "V", "V", "Te", "Te", "Te", "Te", "Te", "Te", "Te", "Te", "Te", "Te", "Te", "Te", "Te", "Te", "Te", "Te", "Te", "Te", "V", "V", "V", "V", "V", "V", "V", "V", "V", "Te", "Te", "Te", "Te", "Te", "Te", "Te", "Te", "Te"], "positions_A": [[-8.86, 2.748, 20.922], [-6.779, 3.928, 22.514], [-10.853, 6.252, 20.937], [-8.843, 7.467, 22.586], [-6.786, 6.329, 20.94], [-4.759, 7.48, 22.614], [-8.89, 9.808, 20.928], [-6.812, 11.013, 22.502], [-2.744, 6.315, 20.936], [-0.714, 7.473, 22.604], [-4.743, 9.799, 20.923], [-2.73, 10.967, 22.603], [-6.806, 13.34, 20.824], [-4.794, 14.492, 22.516], [-1.352, 7.059, 17.31], [-4.082, 4.708, 17.314], [-0.684, 3.549, 17.282], [-6.793, 2.349, 17.315], [-3.395, 1.183, 17.314], [-0.019, 0.014, 17.309], [-6.097, -1.181, 17.283], [-4.76, 8.217, 17.309], [-7.487, 5.871, 17.283], [-2.048, 5.103, 15.605], [-4.757, 2.742, 15.622], [-1.37, 1.57, 15.606], [-7.466, 0.394, 15.608], [-4.066, -0.783, 15.605], [-2.722, 8.617, 15.621], [-6.79, -3.134, 15.585], [-5.433, 6.261, 15.607], [-8.154, 3.906, 15.607], [-8.148, -1.558, 13.906], [-2.725, 3.14, 13.917], [-7.473, -5.098, 13.907], [-5.426, 0.787, 13.918], [-2.035, -0.392, 13.915], [-8.829, 1.955, 13.916], [-4.745, -2.743, 13.906], [-3.398, 6.665, 13.915], [-6.113, 4.302, 13.918], [-1.357, 7.05, 10.401], [-4.071, 4.7, 10.401], [-0.678, 3.525, 10.401], [-6.784, 2.35, 10.401], [-3.392, 1.175, 10.401], [0.0, 0.0, 10.401], [-6.106, -1.175, 10.401], [-4.749, 8.226, 10.401], [-7.463, 5.875, 10.401], [-2.035, 5.092, 8.705], [-4.749, 2.742, 8.705], [-1.357, 1.567, 8.705], [-7.463, 0.392, 8.705], [-4.071, -0.783, 8.705], [-2.714, 8.617, 8.705], [-6.784, -3.134, 8.705], [-5.428, 6.267, 8.705], [-8.141, 3.917, 8.705], [-8.141, -1.567, 7.0], [-2.714, 3.134, 7.0], [-7.463, -5.092, 7.0], [-5.428, 0.783, 7.0], [-2.035, -0.392, 7.0], [-8.82, 1.958, 7.0], [-4.749, -2.742, 7.0], [-3.392, 6.659, 7.0], [-6.106, 4.309, 7.0]]}, "structure_after_dft": {"cell_A": [[-2.035, 10.576, 0.0], [-8.141, -7.051, 0.0], [0.0, 0.0, 29.614]], "symbols": ["Sb", "Sb", "Sb", "Sb", "Sb", "Sb", "Sb", "Sb", "Sb", "Sb", "Sb", "Sb", "Sb", "Sb", "Te", "Te", "Te", "Te", "Te", "Te", "Te", "Te", "Te", "V", "V", "V", "V", "V", "V", "V", "V", "V", "Te", "Te", "Te", "Te", "Te", "Te", "Te", "Te", "Te", "Te", "Te", "Te", "Te", "Te", "Te", "Te", "Te", "Te", "V", "V", "V", "V", "V", "V", "V", "V", "V", "Te", "Te", "Te", "Te", "Te", "Te", "Te", "Te", "Te"], "positions_A": [[-8.858, 2.742, 20.948], [-6.79, 3.926, 22.525], [-10.86, 6.243, 20.972], [-8.847, 7.459, 22.592], [-6.788, 6.324, 20.972], [-4.756, 7.476, 22.605], [-8.894, 9.809, 20.969], [-6.816, 11.004, 22.524], [-2.748, 6.302, 20.947], [-0.73, 7.466, 22.604], [-4.757, 9.804, 20.947], [-2.736, 10.957, 22.604], [-6.81, 13.334, 20.868], [-4.793, 14.496, 22.526], [-1.343, 7.064, 17.246], [-4.076, 4.706, 17.248], [-0.682, 3.553, 17.205], [-6.784, 2.35, 17.248], [-3.39, 1.184, 17.248], [-0.016, 0.014, 17.243], [-6.084, -1.178, 17.207], [-4.75, 8.213, 17.246], [-7.481, 5.865, 17.205], [-2.054, 5.13, 15.521], [-4.75, 2.748, 15.527], [-1.37, 1.58, 15.522], [-7.452, 0.402, 15.522], [-4.034, -0.779, 15.521], [-2.715, 8.621, 15.537], [-6.784, -3.128, 15.505], [-5.428, 6.259, 15.522], [-8.161, 3.89, 15.52], [-8.145, -1.553, 13.826], [-2.72, 3.148, 13.832], [-7.47, -5.094, 13.826], [-5.418, 0.787, 13.833], [-2.026, -0.387, 13.825], [-8.826, 1.954, 13.826], [-4.74, -2.739, 13.826], [-3.398, 6.673, 13.825], [-6.113, 4.305, 13.832], [-1.357, 7.05, 10.477], [-4.071, 4.7, 10.477], [-0.678, 3.525, 10.477], [-6.784, 2.35, 10.477], [-3.392, 1.175, 10.477], [0.0, 0.0, 10.477], [-6.106, -1.175, 10.477], [-4.749, 8.226, 10.477], [-7.463, 5.875, 10.477], [-2.035, 5.092, 8.788], [-4.749, 2.742, 8.788], [-1.357, 1.567, 8.788], [-7.463, 0.392, 8.788], [-4.071, -0.783, 8.788], [-2.714, 8.617, 8.788], [-6.784, -3.134, 8.788], [-5.428, 6.267, 8.788], [-8.141, 3.917, 8.788], [-8.141, -1.567, 7.069], [-2.714, 3.134, 7.069], [-7.463, -5.092, 7.069], [-5.428, 0.783, 7.069], [-2.035, -0.392, 7.069], [-8.82, 1.958, 7.069], [-4.749, -2.742, 7.069], [-3.392, 6.659, 7.069], [-6.106, 4.309, 7.069]]}}], "run_times": ["starting structure from the learned potential PET-MAD (68 atoms): 33 s on 16 vCPUs (AMD EPYC).", "r²SCAN+rVV10 relaxation in our DFT code (68 atoms): 666 s on 16 vCPUs (AMD EPYC).", "r²SCAN+rVV10 single point in our DFT code (68 atoms): 135 s on 60 vCPUs (AMD EPYC).", "r²SCAN+rVV10 single points on the whole and its two parts in our DFT code (68 atoms): 353 s on 16 vCPUs (AMD EPYC)."]}